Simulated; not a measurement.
{"formula": "Y5Co", "space_group": "C2/m", "property": "Bader charges", "method": {"name": "r²SCAN, with Bader's analysis of the density", "program": "our DFT code", "known_error": "In our tests on over 100 crystals, our DFT code's and VASP's mean charges of an element differed by 0.01 e in the median, and by about 0.3 e at most, in perchlorates, where our DFT code's match a calculation with all the electrons."}, "notes": ["Sites are numbered by element in the order of the structure's list, and are given only where an element's atoms differ by 0.05 e or more.", "A Bader charge is not an oxidation state: in a salt it's usually smaller, and in an alloy it also counts how the atoms share the space.", "Our own script averages the atoms' charges, and gives any maximum of the density on a bond between two like atoms of a non-metal or metalloid to those atoms.", "The remaining notes are on the crystal's structure and ground state.", "r²SCAN puts the magnetic metals Cr, Fe and Co too low in energy beside many of their compounds, so one that has been made can seem unstable, most of all where that element is among its competing phases.", "r²SCAN can give a metal moments that are too large, or that the real one lacks, and can choose the wrong order."], "caution": "Some of these results are doubtful; see the notes after them.", "values": {"mean_charges_e": null}, "structure": {"cell": {"a": 12.271, "b": 3.577, "c": 8.514, "beta": 112.08}, "sites": [["Y", "2a", 0, 0, 0], ["Y", "4i", 0.3353, 0, 0.2175], ["Y", "4i", 0.3705, 0, 0.6311], ["Co", "2c", 0, 0, 0.5]], "relaxed_in": "r²SCAN", "starting_structure": "a calculated one from the Alexandria database"}, "ground_state": {"method": "r²SCAN", "program": "our DFT code", "energy_above_hull_meV_per_atom": 44, "magnetic_order": "antiferromagnetic"}, "notes_on_the_results": {"notes": ["A run for this analysis departs from the ground state's: a moment differs by 0.29 μB. So one of the two isn't converged, or they are in different states. For that reason its figures, which follow, don't count as the crystal's values.", "Bader charges, in e, as each element's mean: Y +0.50 and Co −2.51.", "Where an element's atoms differ, their charges by site are: Y1 +0.17, Y2 +0.68 and Y3 +0.49.", "The atoms' regions have mean volumes, in Å³, of: Y 27.8 and Co 33.9."]}, "run_times": {"this_property": ["Our DFT code, r²SCAN single point with Bader charges (12 atoms, 300 k-points, spin-polarised): 11 min on 16 vCPUs (AMD EPYC)."]}}